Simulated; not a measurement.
{"material": "amorphous Si₀.₉Mg₀.₁O₁.₁₆N₀.₅ on GaN", "family": "amorphous insulators on GaN and silicon carbide", "design": {"channel": "GaN", "host": "Si", "guest": "Mg", "share": 0.1, "nitrogen": 0.3}, "what": "one periodic stack of amorphous Si₀.₉Mg₀.₁O₁.₁₆N₀.₅ and GaN(0001), with two interfaces", "formula": "Ga120Mg5H18N146O63Si44", "method": "Quenched from the melt with the learned potential PET-MAD, and partly relaxed in r²SCAN with the channel's inner planes held. The barriers use this stack's line-up, HSE06 edges for the channel, and dielectric-dependent PBE0 edges for the vibrating glass. The channel is two mirrored halves, whose backs are capped with hydrogen and face each other across a gap.", "check_against_measurements": {"summary": "Barriers for holes were compared with 18 photoemission values from three groups, mostly of simple oxides on GaN. A change of insulator within one group's values was 0.63 eV off, against 1.03 eV for predicting no change, but among the metal oxides alone it was hardly better than predicting no change. Barriers for electrons failed the same check (1.6 eV off, no better than no change), and oxynitrides, the interface's own dipole and the other properties are unchecked.", "properties": {"barrier for holes": {"bar": "missed, with an error in a change of 0.63 eV, where 0.5 was allowed and predicting no change gives 1.03", "least_change_taken_as_resolved": "0.65 eV"}}, "failed": {"barrier for electrons": "an error in a change of 1.63 eV, against a bar of 0.50 and 1.60 for predicting no change"}}, "known_limit": "Against 12 measured cases on GaN and SiC, ten of this method's conduction edges were within about 0.8 eV, as often high as low. MgO's was about 3 eV too low, and that of an oxide of Al and Ti 1.5 eV too high. So a change in the barrier for electrons between insulators was no better than predicting none.", "caveats": ["By our own rule, a cell is partly crystallised if its cations' strongest Bragg peak is over half a perfect crystal's. Glassy ones have 0.15 to 0.4 of it, and some lie between.", "The hybrid's gaps of these glasses can miss those of real films by about 2 eV either way. Silica's is 9.9 eV against a measured 8.9 (Afanas'ev and Stesmans, 2000), and MgO's barriers on GaN are 2.3 eV for holes and 0.1 for electrons, against a measured 1.2 and 2.8 (Supardan and colleagues, 2019)."], "against_photoemission": "This very pair wasn't compared. In the check's SiO₂ on GaN, the barrier for holes is within 0.1 eV of the median of 2 series of measurements (whose values span 1.2 eV). Nitrogen moves the valence edge, and this design may miss by another amount.", "quench_ps": 13.8, "partly_crystallised": false, "strongest_bragg_peak_of_the_cations": 0.221, "barriers_ev": {"electrons": 2.512, "holes": 0.976}, "r2scan_gap_at_one_k_point_ev": 1.733, "largest_force_left_ev_angstrom": 0.057, "structure_from_learned_potential": {"lattice_angstrom": [[9.567, 5.524, 0.0], [-9.567, 5.524, 0.0], [0.0, 0.0, 47.061]], "sites_fractional": [["Ga", 0.004, 0.5047, 0.5964], ["Ga", 0.1762, 0.8415, 0.5941], ["Ga", 0.0004, 0.0023, 0.5967], ["Ga", 0.1594, 0.3323, 0.5935], ["Ga", 0.34, 0.6633, 0.5955], ["Ga", 0.3286, 0.1763, 0.6026], ["Ga", 0.4906, 0.5148, 0.5957], ["Ga", 0.6513, 0.8248, 0.5946], ["Ga", 0.5038, 0.0135, 0.5996], ["Ga", 0.6663, 0.3391, 0.5908], ["Ga", 0.8411, 0.6769, 0.5965], ["Ga", 0.833, 0.1652, 0.5977], ["N", 0.1743, 0.6694, 0.5824], ["N", 0.3403, 0.0162, 0.5847], ["N", 0.1665, 0.1665, 0.5821], ["N", 0.3216, 0.4924, 0.5786], ["N", 0.4976, 0.8454, 0.5827], ["N", 0.4983, 0.343, 0.5861], ["N", 0.6724, 0.6695, 0.5828], ["N", 0.827, 0.9942, 0.5836], ["N", 0.669, 0.1737, 0.5826], ["N", 0.8344, 0.507, 0.5833], ["N", 0.0038, 0.8374, 0.5822], ["N", 0.9908, 0.3339, 0.5822], ["Ga", 0.1683, 0.6667, 0.5411], ["Ga", 0.3356, 0.0039, 0.5424], ["Ga", 0.1675, 0.1664, 0.5414], ["Ga", 0.3314, 0.4989, 0.5391], ["Ga", 0.4993, 0.8355, 0.5411], ["Ga", 0.4967, 0.3335, 0.5418], ["Ga", 0.668, 0.6671, 0.5408], ["Ga", 0.8333, 0.9995, 0.5416], ["Ga", 0.6671, 0.1657, 0.541], ["Ga", 0.8349, 0.5021, 0.5407], ["Ga", 0.0005, 0.8346, 0.5409], ["Ga", 0.9986, 0.3332, 0.541], ["N", 0.0, 0.5, 0.5274], ["N", 0.1667, 0.8333, 0.5274], ["N", 0.0, 0.0, 0.5274], ["N", 0.1667, 0.3333, 0.5274], ["N", 0.3333, 0.6667, 0.5274], ["N", 0.3333, 0.1667, 0.5274], ["N", 0.5, 0.5, 0.5274], ["N", 0.6667, 0.8333, 0.5274], ["N", 0.5, 0.0, 0.5274], ["N", 0.6667, 0.3333, 0.5274], ["N", 0.8333, 0.6667, 0.5274], ["N", 0.8333, 0.1667, 0.5274], ["Ga", 0.0, 0.5, 0.4858], ["Ga", 0.1667, 0.8333, 0.4858], ["Ga", 0.0, 0.0, 0.4858], ["Ga", 0.1667, 0.3333, 0.4858], ["Ga", 0.3333, 0.6667, 0.4858], ["Ga", 0.3333, 0.1667, 0.4858], ["Ga", 0.5, 0.5, 0.4858], ["Ga", 0.6667, 0.8333, 0.4858], ["Ga", 0.5, 0.0, 0.4858], ["Ga", 0.6667, 0.3333, 0.4858], ["Ga", 0.8333, 0.6667, 0.4858], ["Ga", 0.8333, 0.1667, 0.4858], ["N", 0.1667, 0.6667, 0.4722], ["N", 0.3333, 1.0, 0.4722], ["N", 0.1667, 0.1667, 0.4722], ["N", 0.3333, 0.5, 0.4722], ["N", 0.5, 0.8333, 0.4722], ["N", 0.5, 0.3333, 0.4722], ["N", 0.6667, 0.6667, 0.4722], ["N", 0.8333, 1.0, 0.4722], ["N", 0.6667, 0.1667, 0.4722], ["N", 0.8333, 0.5, 0.4722], ["N", 0.0, 0.8333, 0.4722], ["N", 1.0, 0.3333, 0.4722], ["Ga", 0.1667, 0.6667, 0.4306], ["Ga", 0.3333, 1.0, 0.4306], ["Ga", 0.1667, 0.1667, 0.4306], ["Ga", 0.3333, 0.5, 0.4306], ["Ga", 0.5, 0.8333, 0.4306], ["Ga", 0.5, 0.3333, 0.4306], ["Ga", 0.6667, 0.6667, 0.4306], ["Ga", 0.8333, 1.0, 0.4306], ["Ga", 0.6667, 0.1667, 0.4306], ["Ga", 0.8333, 0.5, 0.4306], ["Ga", 0.0, 0.8333, 0.4306], ["Ga", 1.0, 0.3333, 0.4306], ["N", 0.0, 0.5, 0.417], ["N", 0.1667, 0.8333, 0.417], ["N", 0.0, 0.0, 0.417], ["N", 0.1667, 0.3333, 0.417], ["N", 0.3333, 0.6667, 0.417], ["N", 0.3333, 0.1667, 0.417], ["N", 0.5, 0.5, 0.417], ["N", 0.6667, 0.8333, 0.417], ["N", 0.5, 0.0, 0.417], ["N", 0.6667, 0.3333, 0.417], ["N", 0.8333, 0.6667, 0.417], ["N", 0.8333, 0.1667, 0.417], ["Ga", 0.0, 0.5, 0.3754], ["Ga", 0.1667, 0.8333, 0.3754], ["Ga", 0.0, 0.0, 0.3754], ["Ga", 0.1667, 0.3333, 0.3754], ["Ga", 0.3333, 0.6667, 0.3754], ["Ga", 0.3333, 0.1667, 0.3754], ["Ga", 0.5, 0.5, 0.3754], ["Ga", 0.6667, 0.8333, 0.3754], ["Ga", 0.5, 0.0, 0.3754], ["Ga", 0.6667, 0.3333, 0.3754], ["Ga", 0.8333, 0.6667, 0.3754], ["Ga", 0.8333, 0.1667, 0.3754], ["N", 0.1667, 0.6667, 0.3618], ["N", 0.3333, 1.0, 0.3618], ["N", 0.1667, 0.1667, 0.3618], ["N", 0.3333, 0.5, 0.3618], ["N", 0.5, 0.8333, 0.3618], ["N", 0.5, 0.3333, 0.3618], ["N", 0.6667, 0.6667, 0.3618], ["N", 0.8333, 1.0, 0.3618], ["N", 0.6667, 0.1667, 0.3618], ["N", 0.8333, 0.5, 0.3618], ["N", 0.0, 0.8333, 0.3618], ["N", 1.0, 0.3333, 0.3618], ["H", 0.3333, 1.0, 0.3402], ["H", 0.1667, 0.1667, 0.3402], ["H", 0.3333, 0.5, 0.3402], ["H", 0.5, 0.8333, 0.3402], ["H", 0.6667, 0.6667, 0.3402], ["H", 0.6667, 0.1667, 0.3402], ["H", 0.8333, 0.5, 0.3402], ["H", 0.0, 0.8333, 0.3402], ["H", 1.0, 0.3333, 0.3402], ["Ga", 0.9957, 0.4924, 0.0005], ["Ga", 0.1656, 0.835, 0.001], ["Ga", 0.9979, 0.0015, 0.0032], ["Ga", 0.1655, 0.3319, 0.0012], ["Ga", 0.337, 0.6735, 0.002], ["Ga", 0.3284, 0.1635, 0.9983], ["Ga", 0.4999, 0.501, 0.9996], ["Ga", 0.6688, 0.8283, 0.0026], ["Ga", 0.497, 0.9966, 0.9985], ["Ga", 0.6641, 0.326, 0.9983], ["Ga", 0.8434, 0.657, 0.9964], ["Ga", 0.8274, 0.1579, 0.0007], ["N", 0.1606, 0.6636, 0.0127], ["N", 0.3304, 0.9984, 0.013], ["N", 0.1679, 0.1681, 0.0154], ["N", 0.3348, 0.5035, 0.0134], ["N", 0.5061, 0.8373, 0.0152], ["N", 0.4974, 0.3304, 0.0113], ["N", 0.6734, 0.6581, 0.0123], ["N", 0.8303, 0.9955, 0.0155], ["N", 0.6635, 0.1629, 0.0136], ["N", 0.8304, 0.4914, 0.0138], ["N", 0.9967, 0.8284, 0.0131], ["N", 0.9979, 0.3292, 0.0142], ["Ga", 0.1651, 0.6659, 0.0552], ["Ga", 0.3335, 0.0004, 0.0549], ["Ga", 0.1676, 0.1672, 0.0559], ["Ga", 0.3338, 0.5004, 0.0553], ["Ga", 0.5015, 0.8353, 0.0558], ["Ga", 0.4999, 0.3325, 0.0541], ["Ga", 0.6683, 0.6647, 0.0546], ["Ga", 0.8328, 0.9999, 0.0562], ["Ga", 0.6663, 0.1665, 0.0548], ["Ga", 0.8325, 0.4989, 0.0549], ["Ga", 0.9987, 0.8315, 0.055], ["Ga", 0.9996, 0.3326, 0.0554], ["N", 0.0, 0.5, 0.0688], ["N", 0.1667, 0.8333, 0.0688], ["N", 0.0, 0.0, 0.0688], ["N", 0.1667, 0.3333, 0.0688], ["N", 0.3333, 0.6667, 0.0688], ["N", 0.3333, 0.1667, 0.0688], ["N", 0.5, 0.5, 0.0688], ["N", 0.6667, 0.8333, 0.0688], ["N", 0.5, 0.0, 0.0688], ["N", 0.6667, 0.3333, 0.0688], ["N", 0.8333, 0.6667, 0.0688], ["N", 0.8333, 0.1667, 0.0688], ["Ga", 0.0, 0.5, 0.1104], ["Ga", 0.1667, 0.8333, 0.1104], ["Ga", 0.0, 0.0, 0.1104], ["Ga", 0.1667, 0.3333, 0.1104], ["Ga", 0.3333, 0.6667, 0.1104], ["Ga", 0.3333, 0.1667, 0.1104], ["Ga", 0.5, 0.5, 0.1104], ["Ga", 0.6667, 0.8333, 0.1104], ["Ga", 0.5, 0.0, 0.1104], ["Ga", 0.6667, 0.3333, 0.1104], ["Ga", 0.8333, 0.6667, 0.1104], ["Ga", 0.8333, 0.1667, 0.1104], ["N", 0.1667, 0.6667, 0.124], ["N", 0.3333, 1.0, 0.124], ["N", 0.1667, 0.1667, 0.124], ["N", 0.3333, 0.5, 0.124], ["N", 0.5, 0.8333, 0.124], ["N", 0.5, 0.3333, 0.124], ["N", 0.6667, 0.6667, 0.124], ["N", 0.8333, 1.0, 0.124], ["N", 0.6667, 0.1667, 0.124], ["N", 0.8333, 0.5, 0.124], ["N", 0.0, 0.8333, 0.124], ["N", 1.0, 0.3333, 0.124], ["Ga", 0.1667, 0.6667, 0.1656], ["Ga", 0.3333, 1.0, 0.1656], ["Ga", 0.1667, 0.1667, 0.1656], ["Ga", 0.3333, 0.5, 0.1656], ["Ga", 0.5, 0.8333, 0.1656], ["Ga", 0.5, 0.3333, 0.1656], ["Ga", 0.6667, 0.6667, 0.1656], ["Ga", 0.8333, 1.0, 0.1656], ["Ga", 0.6667, 0.1667, 0.1656], ["Ga", 0.8333, 0.5, 0.1656], ["Ga", 0.0, 0.8333, 0.1656], ["Ga", 1.0, 0.3333, 0.1656], ["N", 0.0, 0.5, 0.1792], ["N", 0.1667, 0.8333, 0.1792], ["N", 0.0, 0.0, 0.1792], ["N", 0.1667, 0.3333, 0.1792], ["N", 0.3333, 0.6667, 0.1792], ["N", 0.3333, 0.1667, 0.1792], ["N", 0.5, 0.5, 0.1792], ["N", 0.6667, 0.8333, 0.1792], ["N", 0.5, 0.0, 0.1792], ["N", 0.6667, 0.3333, 0.1792], ["N", 0.8333, 0.6667, 0.1792], ["N", 0.8333, 0.1667, 0.1792], ["Ga", 0.0, 0.5, 0.2207], ["Ga", 0.1667, 0.8333, 0.2207], ["Ga", 0.0, 0.0, 0.2207], ["Ga", 0.1667, 0.3333, 0.2207], ["Ga", 0.3333, 0.6667, 0.2207], ["Ga", 0.3333, 0.1667, 0.2207], ["Ga", 0.5, 0.5, 0.2207], ["Ga", 0.6667, 0.8333, 0.2207], ["Ga", 0.5, 0.0, 0.2207], ["Ga", 0.6667, 0.3333, 0.2207], ["Ga", 0.8333, 0.6667, 0.2207], ["Ga", 0.8333, 0.1667, 0.2207], ["N", 0.1667, 0.6667, 0.2344], ["N", 0.3333, 1.0, 0.2344], ["N", 0.1667, 0.1667, 0.2344], ["N", 0.3333, 0.5, 0.2344], ["N", 0.5, 0.8333, 0.2344], ["N", 0.5, 0.3333, 0.2344], ["N", 0.6667, 0.6667, 0.2344], ["N", 0.8333, 1.0, 0.2344], ["N", 0.6667, 0.1667, 0.2344], ["N", 0.8333, 0.5, 0.2344], ["N", 0.0, 0.8333, 0.2344], ["N", 1.0, 0.3333, 0.2344], ["H", 0.3333, 1.0, 0.256], ["H", 0.1667, 0.1667, 0.256], ["H", 0.3333, 0.5, 0.256], ["H", 0.5, 0.8333, 0.256], ["H", 0.6667, 0.6667, 0.256], ["H", 0.6667, 0.1667, 0.256], ["H", 0.8333, 0.5, 0.256], ["H", 0.0, 0.8333, 0.256], ["H", 1.0, 0.3333, 0.256], ["Si", 0.44, 0.2836, 0.8978], ["N", 0.9504, 0.2477, 0.9141], ["O", 0.4481, 0.4772, 0.9584], ["O", 0.4863, 0.1384, 0.714], ["Si", 0.692, 0.0297, 0.7178], ["Si", 0.4211, 0.7571, 0.7054], ["O", 0.6603, 0.1219, 0.9178], ["N", 0.6241, 0.6542, 0.8512], ["Si", 0.6723, 0.0597, 0.7802], ["O", 0.0039, 0.0138, 0.965], ["Si", 0.0504, 0.8955, 0.817], ["O", 0.0557, 0.0474, 0.8173], ["Si", 0.7252, 0.8083, 0.9353], ["O", 0.4414, 0.1521, 0.9131], ["O", 0.3883, 0.4557, 0.6724], ["O", 0.1459, 0.8808, 0.9569], ["O", 0.296, 0.4391, 0.7556], ["N", 0.7449, 0.3753, 0.7178], ["O", 0.0214, 0.0312, 0.635], ["N", 0.0237, 0.7441, 0.9024], ["Si", 0.0429, 0.6985, 0.646], ["Si", 0.2971, 0.3212, 0.9476], ["Mg", 0.0993, 0.9038, 0.7515], ["Si", 0.1324, 0.025, 0.9475], ["O", 0.7963, 0.0206, 0.7793], ["O", 0.3294, 0.8343, 0.7053], ["O", 0.79, 0.8193, 0.7473], ["N", 0.8433, 0.8243, 0.8762], ["O", 0.4027, 0.2367, 0.8641], ["O", 0.076, 0.7235, 0.7328], ["O", 0.8685, 0.8041, 0.9322], ["N", 0.8519, 0.1586, 0.9619], ["N", 0.0651, 0.4776, 0.7619], ["N", 0.8367, 0.4197, 0.9062], ["N", 0.4616, 0.6392, 0.6217], ["Si", 0.1293, 0.1885, 0.6474], ["N", 0.6767, 0.1131, 0.8149], ["O", 0.7658, 0.9564, 0.9208], ["Si", 0.7835, 0.2587, 0.8316], ["O", 0.6504, 0.7874, 0.9648], ["Si", 0.4062, 0.7938, 0.7953], ["O", 0.1046, 0.8613, 0.7895], ["N", 0.5874, 0.8494, 0.7195], ["N", 0.6139, 0.6785, 0.9121], ["O", 0.0784, 0.7063, 0.6792], ["O", 0.1284, 0.3175, 0.6313], ["Si", 0.7929, 0.109, 0.9284], ["O", 0.8011, 0.1229, 0.6352], ["N", 0.0802, 0.5038, 0.8789], ["O", 0.4401, 0.1677, 0.8107], ["O", 0.155, 0.9146, 0.8441], ["Si", 0.4594, 0.5482, 0.9239], ["O", 0.4339, 0.0192, 0.8536], ["O", 0.8032, 0.557, 0.6787], ["N", 0.1632, 0.341, 0.96], ["O", 0.8143, 0.5634, 0.8593], ["O", 0.6593, 0.2951, 0.8507], ["Si", 0.4744, 0.608, 0.8328], ["O", 0.5775, 0.6001, 0.7185], ["O", 0.5175, 0.9245, 0.7778], ["O", 0.6794, 0.0808, 0.6867], ["N", 0.1777, 0.9672, 0.7067], ["Si", 0.9393, 0.3549, 0.8901], ["O", 0.444, 0.7115, 0.6742], ["N", 0.4363, 0.4952, 0.8074], ["O", 0.6353, 0.628, 0.6531], ["Si", 0.872, 0.9875, 0.753], ["O", 0.1731, 0.8324, 0.6323], ["Si", 0.3334, 0.7411, 0.9354], ["Si", 0.7962, 0.6982, 0.8501], ["Mg", 0.9977, 0.9964, 0.6913], ["O", 0.5533, 0.3465, 0.6719], ["Mg", 0.3884, 0.4595, 0.7168], ["O", 0.3576, 0.7659, 0.9687], ["N", 0.3615, 0.369, 0.9131], ["O", 0.7476, 0.3061, 0.6594], ["Si", 0.5011, 0.0595, 0.9295], ["Si", 0.2991, 0.3951, 0.7896], ["N", 0.1191, 0.3087, 0.7984], ["Si", 0.1679, 0.8079, 0.7051], ["Si", 0.0948, 0.1458, 0.7894], ["N", 0.1621, 0.6694, 0.9281], ["O", 0.3451, 0.5629, 0.8561], ["O", 0.5995, 0.4147, 0.8953], ["O", 0.3434, 0.2565, 0.7052], ["Si", 0.7348, 0.4318, 0.8801], ["O", 0.3269, 0.6741, 0.773], ["O", 0.4918, 0.762, 0.8201], ["O", 0.0988, 0.1858, 0.6804], ["Si", 0.7103, 0.3909, 0.6831], ["Si", 0.3269, 0.1065, 0.7175], ["O", 0.6115, 0.876, 0.8746], ["O", 0.6932, 0.3575, 0.9593], ["Si", 0.8406, 0.4537, 0.9444], ["Mg", 0.9383, 0.5218, 0.7355], ["Si", 0.6887, 0.1388, 0.6542], ["O", 0.8978, 0.7204, 0.639], ["N", 0.3017, 0.2135, 0.6418], ["Si", 0.6205, 0.2375, 0.7349], ["O", 0.0942, 0.0074, 0.9133], ["Si", 0.0541, 0.7299, 0.9387], ["Si", 0.2328, 0.5489, 0.7515], ["O", 0.4973, 0.0686, 0.9633], ["O", 0.5386, 0.0602, 0.6376], ["Si", 0.9589, 0.8544, 0.9024], ["N", 0.0405, 0.0566, 0.7594], ["O", 0.3022, 0.5999, 0.7197], ["N", 0.8158, 0.81, 0.6912], ["N", 0.2412, 0.7423, 0.8654], ["Si", 0.4799, 0.6101, 0.6559], ["O", 0.15, 0.5414, 0.8205], ["O", 0.8501, 0.053, 0.7231], ["O", 0.3626, 0.6186, 0.9245], ["N", 0.9129, 0.6206, 0.9589], ["O", 0.3119, 0.0762, 0.7537], ["Si", 0.4051, 0.1889, 0.7783], ["Si", 0.4814, 0.1807, 0.8437], ["Si", 0.0513, 0.4218, 0.7963], ["O", 0.8608, 0.2629, 0.8613], ["Si", 0.7867, 0.6862, 0.6677], ["Si", 0.2066, 0.5776, 0.853], ["O", 0.0034, 0.5491, 0.6335], ["Si", 0.6629, 0.7691, 0.8798], ["O", 0.4172, 0.8944, 0.9201], ["N", 0.2844, 0.1693, 0.9584], ["O", 0.315, 0.8434, 0.8133], ["Si", 0.2784, 0.8779, 0.8442], ["Si", 0.6912, 0.7614, 0.7179], ["Si", 0.121, 0.6685, 0.8926], ["Mg", 0.5781, 0.9498, 0.8428], ["O", 0.9708, 0.429, 0.9581], ["O", 0.5533, 0.2833, 0.7627], ["O", 0.8915, 0.7671, 0.8227], ["O", 0.8936, 0.3695, 0.809], ["N", 0.6782, 0.1283, 0.7467], ["Si", 0.3938, 0.3068, 0.6701], ["O", 0.2859, 0.2366, 0.7854], ["Si", 0.0019, 0.2976, 0.9489]]}, "structure_after_r2scan": {"lattice_angstrom": [[9.567, 5.524, 0.0], [-9.567, 5.524, 0.0], [0.0, 0.0, 47.061]], "sites_fractional": [["Ga", 0.0056, 0.5047, 0.5965], ["Ga", 0.1769, 0.8411, 0.5944], ["Ga", 0.0017, 0.0021, 0.5964], ["Ga", 0.1609, 0.3319, 0.5939], ["Ga", 0.3414, 0.663, 0.5959], ["Ga", 0.3294, 0.1758, 0.6024], ["Ga", 0.4923, 0.5156, 0.596], ["Ga", 0.6534, 0.8256, 0.5952], ["Ga", 0.505, 0.0124, 0.5997], ["Ga", 0.6677, 0.339, 0.5914], ["Ga", 0.8423, 0.6767, 0.5967], ["Ga", 0.834, 0.1648, 0.5976], ["N", 0.1756, 0.6695, 0.5824], ["N", 0.3415, 0.0156, 0.5847], ["N", 0.168, 0.1668, 0.5819], ["N", 0.3229, 0.4926, 0.5788], ["N", 0.499, 0.8446, 0.5827], ["N", 0.4995, 0.3432, 0.586], ["N", 0.6739, 0.6701, 0.5828], ["N", 0.8282, 0.9944, 0.5834], ["N", 0.6698, 0.1735, 0.5827], ["N", 0.8358, 0.5069, 0.5834], ["N", 0.005, 0.8371, 0.5821], ["N", 0.9925, 0.3339, 0.5824], ["Ga", 0.1687, 0.6668, 0.5413], ["Ga", 0.3358, 0.0038, 0.5425], ["Ga", 0.1677, 0.1667, 0.5414], ["Ga", 0.3313, 0.4988, 0.5393], ["Ga", 0.4994, 0.8354, 0.5413], ["Ga", 0.4969, 0.3337, 0.542], ["Ga", 0.6683, 0.6673, 0.541], ["Ga", 0.8331, 0.9993, 0.5417], ["Ga", 0.6671, 0.1657, 0.5411], ["Ga", 0.8349, 0.5021, 0.5409], ["Ga", 0.0007, 0.8345, 0.541], ["Ga", 0.9989, 0.3333, 0.5412], ["N", 0.0, 0.5, 0.5274], ["N", 0.1667, 0.8333, 0.5274], ["N", 0.0, 0.0, 0.5274], ["N", 0.1667, 0.3333, 0.5274], ["N", 0.3333, 0.6667, 0.5274], ["N", 0.3333, 0.1667, 0.5274], ["N", 0.5, 0.5, 0.5274], ["N", 0.6667, 0.8333, 0.5274], ["N", 0.5, 0.0, 0.5274], ["N", 0.6667, 0.3333, 0.5274], ["N", 0.8333, 0.6667, 0.5274], ["N", 0.8333, 0.1667, 0.5274], ["Ga", 0.0, 0.5, 0.4858], ["Ga", 0.1667, 0.8333, 0.4858], ["Ga", 0.0, 0.0, 0.4858], ["Ga", 0.1667, 0.3333, 0.4858], ["Ga", 0.3333, 0.6667, 0.4858], ["Ga", 0.3333, 0.1667, 0.4858], ["Ga", 0.5, 0.5, 0.4858], ["Ga", 0.6667, 0.8333, 0.4858], ["Ga", 0.5, 0.0, 0.4858], ["Ga", 0.6667, 0.3333, 0.4858], ["Ga", 0.8333, 0.6667, 0.4858], ["Ga", 0.8333, 0.1667, 0.4858], ["N", 0.1667, 0.6667, 0.4722], ["N", 0.3333, 1.0, 0.4722], ["N", 0.1667, 0.1667, 0.4722], ["N", 0.3333, 0.5, 0.4722], ["N", 0.5, 0.8333, 0.4722], ["N", 0.5, 0.3333, 0.4722], ["N", 0.6667, 0.6667, 0.4722], ["N", 0.8333, 1.0, 0.4722], ["N", 0.6667, 0.1667, 0.4722], ["N", 0.8333, 0.5, 0.4722], ["N", 0.0, 0.8333, 0.4722], ["N", 1.0, 0.3333, 0.4722], ["Ga", 0.1667, 0.6667, 0.4306], ["Ga", 0.3333, 1.0, 0.4306], ["Ga", 0.1667, 0.1667, 0.4306], ["Ga", 0.3333, 0.5, 0.4306], ["Ga", 0.5, 0.8333, 0.4306], ["Ga", 0.5, 0.3333, 0.4306], ["Ga", 0.6667, 0.6667, 0.4306], ["Ga", 0.8333, 1.0, 0.4306], ["Ga", 0.6667, 0.1667, 0.4306], ["Ga", 0.8333, 0.5, 0.4306], ["Ga", 0.0, 0.8333, 0.4306], ["Ga", 1.0, 0.3333, 0.4306], ["N", 0.0, 0.5, 0.417], ["N", 0.1667, 0.8333, 0.417], ["N", 0.0, 0.0, 0.417], ["N", 0.1667, 0.3333, 0.417], ["N", 0.3333, 0.6667, 0.417], ["N", 0.3333, 0.1667, 0.417], ["N", 0.5, 0.5, 0.417], ["N", 0.6667, 0.8333, 0.417], ["N", 0.5, 0.0, 0.417], ["N", 0.6667, 0.3333, 0.417], ["N", 0.8333, 0.6667, 0.417], ["N", 0.8333, 0.1667, 0.417], ["Ga", 0.0, 0.5, 0.3754], ["Ga", 0.1667, 0.8333, 0.3754], ["Ga", 0.0, 0.0, 0.3754], ["Ga", 0.1667, 0.3333, 0.3754], ["Ga", 0.3333, 0.6667, 0.3754], ["Ga", 0.3333, 0.1667, 0.3754], ["Ga", 0.5, 0.5, 0.3754], ["Ga", 0.6667, 0.8333, 0.3754], ["Ga", 0.5, 0.0, 0.3754], ["Ga", 0.6667, 0.3333, 0.3754], ["Ga", 0.8333, 0.6667, 0.3754], ["Ga", 0.8333, 0.1667, 0.3754], ["N", 0.1667, 0.6667, 0.3618], ["N", 0.3333, 1.0, 0.3618], ["N", 0.1667, 0.1667, 0.3618], ["N", 0.3333, 0.5, 0.3618], ["N", 0.5, 0.8333, 0.3618], ["N", 0.5, 0.3333, 0.3618], ["N", 0.6667, 0.6667, 0.3618], ["N", 0.8333, 1.0, 0.3618], ["N", 0.6667, 0.1667, 0.3618], ["N", 0.8333, 0.5, 0.3618], ["N", 0.0, 0.8333, 0.3618], ["N", 1.0, 0.3333, 0.3618], ["H", 0.3333, 1.0, 0.3402], ["H", 0.1667, 0.1667, 0.3402], ["H", 0.3333, 0.5, 0.3402], ["H", 0.5, 0.8333, 0.3402], ["H", 0.6667, 0.6667, 0.3402], ["H", 0.6667, 0.1667, 0.3402], ["H", 0.8333, 0.5, 0.3402], ["H", 0.0, 0.8333, 0.3402], ["H", 1.0, 0.3333, 0.3402], ["Ga", 0.9952, 0.4915, 0.9997], ["Ga", 0.1653, 0.834, 0.0008], ["Ga", 0.9978, 0.0001, 0.003], ["Ga", 0.1652, 0.3307, 0.0008], ["Ga", 0.3375, 0.6715, 0.0018], ["Ga", 0.3285, 0.1624, 0.9982], ["Ga", 0.4997, 0.4999, 0.9993], ["Ga", 0.6684, 0.8264, 0.0022], ["Ga", 0.4976, 0.9959, 0.9985], ["Ga", 0.6644, 0.3256, 0.9981], ["Ga", 0.8434, 0.6555, 0.9964], ["Ga", 0.8271, 0.1562, 0.0005], ["N", 0.1615, 0.6629, 0.0123], ["N", 0.3307, 0.9976, 0.013], ["N", 0.1678, 0.1671, 0.0152], ["N", 0.3347, 0.5017, 0.0134], ["N", 0.5063, 0.8363, 0.0151], ["N", 0.4976, 0.3298, 0.0112], ["N", 0.6727, 0.6563, 0.0125], ["N", 0.8302, 0.9937, 0.0154], ["N", 0.6638, 0.1625, 0.0135], ["N", 0.8308, 0.4901, 0.0138], ["N", 0.9968, 0.8272, 0.0132], ["N", 0.998, 0.3286, 0.0139], ["Ga", 0.1651, 0.6657, 0.0549], ["Ga", 0.3335, 0.0004, 0.0548], ["Ga", 0.1675, 0.1673, 0.0557], ["Ga", 0.3337, 0.5001, 0.0552], ["Ga", 0.5017, 0.8354, 0.0557], ["Ga", 0.4999, 0.3325, 0.054], ["Ga", 0.6681, 0.6645, 0.0546], ["Ga", 0.8327, 0.9997, 0.056], ["Ga", 0.6664, 0.1665, 0.0547], ["Ga", 0.8326, 0.4987, 0.0548], ["Ga", 0.9985, 0.8315, 0.055], ["Ga", 0.9996, 0.3326, 0.0552], ["N", 0.0, 0.5, 0.0688], ["N", 0.1667, 0.8333, 0.0688], ["N", 0.0, 0.0, 0.0688], ["N", 0.1667, 0.3333, 0.0688], ["N", 0.3333, 0.6667, 0.0688], ["N", 0.3333, 0.1667, 0.0688], ["N", 0.5, 0.5, 0.0688], ["N", 0.6667, 0.8333, 0.0688], ["N", 0.5, 0.0, 0.0688], ["N", 0.6667, 0.3333, 0.0688], ["N", 0.8333, 0.6667, 0.0688], ["N", 0.8333, 0.1667, 0.0688], ["Ga", 0.0, 0.5, 0.1104], ["Ga", 0.1667, 0.8333, 0.1104], ["Ga", 0.0, 0.0, 0.1104], ["Ga", 0.1667, 0.3333, 0.1104], ["Ga", 0.3333, 0.6667, 0.1104], ["Ga", 0.3333, 0.1667, 0.1104], ["Ga", 0.5, 0.5, 0.1104], ["Ga", 0.6667, 0.8333, 0.1104], ["Ga", 0.5, 0.0, 0.1104], ["Ga", 0.6667, 0.3333, 0.1104], ["Ga", 0.8333, 0.6667, 0.1104], ["Ga", 0.8333, 0.1667, 0.1104], ["N", 0.1667, 0.6667, 0.124], ["N", 0.3333, 1.0, 0.124], ["N", 0.1667, 0.1667, 0.124], ["N", 0.3333, 0.5, 0.124], ["N", 0.5, 0.8333, 0.124], ["N", 0.5, 0.3333, 0.124], ["N", 0.6667, 0.6667, 0.124], ["N", 0.8333, 1.0, 0.124], ["N", 0.6667, 0.1667, 0.124], ["N", 0.8333, 0.5, 0.124], ["N", 0.0, 0.8333, 0.124], ["N", 1.0, 0.3333, 0.124], ["Ga", 0.1667, 0.6667, 0.1656], ["Ga", 0.3333, 1.0, 0.1656], ["Ga", 0.1667, 0.1667, 0.1656], ["Ga", 0.3333, 0.5, 0.1656], ["Ga", 0.5, 0.8333, 0.1656], ["Ga", 0.5, 0.3333, 0.1656], ["Ga", 0.6667, 0.6667, 0.1656], ["Ga", 0.8333, 1.0, 0.1656], ["Ga", 0.6667, 0.1667, 0.1656], ["Ga", 0.8333, 0.5, 0.1656], ["Ga", 0.0, 0.8333, 0.1656], ["Ga", 1.0, 0.3333, 0.1656], ["N", 0.0, 0.5, 0.1792], ["N", 0.1667, 0.8333, 0.1792], ["N", 0.0, 0.0, 0.1792], ["N", 0.1667, 0.3333, 0.1792], ["N", 0.3333, 0.6667, 0.1792], ["N", 0.3333, 0.1667, 0.1792], ["N", 0.5, 0.5, 0.1792], ["N", 0.6667, 0.8333, 0.1792], ["N", 0.5, 0.0, 0.1792], ["N", 0.6667, 0.3333, 0.1792], ["N", 0.8333, 0.6667, 0.1792], ["N", 0.8333, 0.1667, 0.1792], ["Ga", 0.0, 0.5, 0.2207], ["Ga", 0.1667, 0.8333, 0.2207], ["Ga", 0.0, 0.0, 0.2207], ["Ga", 0.1667, 0.3333, 0.2207], ["Ga", 0.3333, 0.6667, 0.2207], ["Ga", 0.3333, 0.1667, 0.2207], ["Ga", 0.5, 0.5, 0.2207], ["Ga", 0.6667, 0.8333, 0.2207], ["Ga", 0.5, 0.0, 0.2207], ["Ga", 0.6667, 0.3333, 0.2207], ["Ga", 0.8333, 0.6667, 0.2207], ["Ga", 0.8333, 0.1667, 0.2207], ["N", 0.1667, 0.6667, 0.2344], ["N", 0.3333, 1.0, 0.2344], ["N", 0.1667, 0.1667, 0.2344], ["N", 0.3333, 0.5, 0.2344], ["N", 0.5, 0.8333, 0.2344], ["N", 0.5, 0.3333, 0.2344], ["N", 0.6667, 0.6667, 0.2344], ["N", 0.8333, 1.0, 0.2344], ["N", 0.6667, 0.1667, 0.2344], ["N", 0.8333, 0.5, 0.2344], ["N", 0.0, 0.8333, 0.2344], ["N", 1.0, 0.3333, 0.2344], ["H", 0.3333, 1.0, 0.256], ["H", 0.1667, 0.1667, 0.256], ["H", 0.3333, 0.5, 0.256], ["H", 0.5, 0.8333, 0.256], ["H", 0.6667, 0.6667, 0.256], ["H", 0.6667, 0.1667, 0.256], ["H", 0.8333, 0.5, 0.256], ["H", 0.0, 0.8333, 0.256], ["H", 1.0, 0.3333, 0.256], ["Si", 0.441, 0.277, 0.8974], ["N", 0.9494, 0.2409, 0.9139], ["O", 0.4471, 0.4747, 0.9581], ["O", 0.4896, 0.135, 0.7139], ["Si", 0.6964, 0.0247, 0.7181], ["Si", 0.4241, 0.7539, 0.7058], ["O", 0.6591, 0.113, 0.9175], ["N", 0.6312, 0.6541, 0.8501], ["Si", 0.6714, 0.0552, 0.7799], ["O", 0.0057, 0.0091, 0.9649], ["Si", 0.0608, 0.8971, 0.818], ["O", 0.0613, 0.0466, 0.8186], ["Si", 0.727, 0.8018, 0.935], ["O", 0.4415, 0.1451, 0.9128], ["O", 0.3908, 0.4531, 0.6721], ["O", 0.1471, 0.8759, 0.9573], ["O", 0.2991, 0.4358, 0.7559], ["N", 0.7464, 0.3731, 0.7177], ["O", 0.0221, 0.029, 0.6343], ["N", 0.0271, 0.74, 0.9028], ["Si", 0.0451, 0.6971, 0.6463], ["Si", 0.2981, 0.3175, 0.9471], ["Mg", 0.1031, 0.9003, 0.7523], ["Si", 0.1345, 0.0207, 0.9475], ["O", 0.7809, 0.9976, 0.779], ["O", 0.3311, 0.8297, 0.7055], ["O", 0.7936, 0.8087, 0.7469], ["N", 0.8474, 0.8199, 0.8761], ["O", 0.4033, 0.2295, 0.8639], ["O", 0.0787, 0.7211, 0.7332], ["O", 0.8705, 0.7977, 0.9321], ["N", 0.8513, 0.1524, 0.9618], ["N", 0.0703, 0.4764, 0.7623], ["N", 0.8385, 0.415, 0.906], ["N", 0.4633, 0.6395, 0.6219], ["Si", 0.1301, 0.1839, 0.6475], ["N", 0.6836, 0.1118, 0.8145], ["O", 0.7676, 0.9501, 0.9206], ["Si", 0.7881, 0.2569, 0.8313], ["O", 0.6548, 0.782, 0.9648], ["Si", 0.4095, 0.7937, 0.795], ["O", 0.1232, 0.8717, 0.7906], ["N", 0.5902, 0.8446, 0.72], ["N", 0.6164, 0.6727, 0.9117], ["O", 0.0801, 0.705, 0.6795], ["O", 0.1302, 0.3142, 0.6315], ["Si", 0.7927, 0.1022, 0.9282], ["O", 0.8036, 0.1213, 0.635], ["N", 0.0848, 0.4984, 0.8793], ["O", 0.4415, 0.161, 0.8108], ["O", 0.1629, 0.9146, 0.8455], ["Si", 0.4603, 0.5433, 0.923], ["O", 0.4409, 0.0153, 0.8537], ["O", 0.8046, 0.553, 0.6779], ["N", 0.1633, 0.3367, 0.9595], ["O", 0.8169, 0.5586, 0.859], ["O", 0.6616, 0.2913, 0.8504], ["Si", 0.4814, 0.6084, 0.8316], ["O", 0.5796, 0.5949, 0.7175], ["O", 0.5086, 0.9331, 0.7782], ["O", 0.6845, 0.0748, 0.6867], ["N", 0.1807, 0.9648, 0.7068], ["Si", 0.9418, 0.3503, 0.8899], ["O", 0.4486, 0.7099, 0.6745], ["N", 0.4411, 0.4912, 0.8071], ["O", 0.6379, 0.6256, 0.6524], ["Si", 0.8692, 0.9752, 0.754], ["O", 0.1754, 0.8305, 0.6325], ["Si", 0.3341, 0.7326, 0.9347], ["Si", 0.8024, 0.6957, 0.8496], ["Mg", 0.9978, 0.9962, 0.6941], ["O", 0.5557, 0.3441, 0.6713], ["Mg", 0.3898, 0.4549, 0.7169], ["O", 0.3676, 0.7555, 0.9677], ["N", 0.3636, 0.3634, 0.9127], ["O", 0.7485, 0.3013, 0.6596], ["Si", 0.4999, 0.0515, 0.9291], ["Si", 0.3019, 0.391, 0.7898], ["N", 0.122, 0.3055, 0.7985], ["Si", 0.1704, 0.8058, 0.7054], ["Si", 0.0979, 0.1422, 0.7903], ["N", 0.1621, 0.662, 0.9288], ["O", 0.3543, 0.5674, 0.8553], ["O", 0.6004, 0.4077, 0.8948], ["O", 0.3466, 0.2535, 0.705], ["Si", 0.7368, 0.4269, 0.8797], ["O", 0.3342, 0.6751, 0.7724], ["O", 0.5038, 0.7633, 0.818], ["O", 0.1009, 0.181, 0.6805], ["Si", 0.7117, 0.3875, 0.6832], ["Si", 0.3303, 0.1035, 0.7176], ["O", 0.6137, 0.8709, 0.8742], ["O", 0.6927, 0.3533, 0.9592], ["Si", 0.8401, 0.4483, 0.944], ["Mg", 0.9419, 0.518, 0.7356], ["Si", 0.6911, 0.1346, 0.6545], ["O", 0.9003, 0.7183, 0.6388], ["N", 0.3029, 0.2102, 0.6417], ["Si", 0.6241, 0.2337, 0.7349], ["O", 0.0961, 0.003, 0.9134], ["Si", 0.0554, 0.7245, 0.939], ["Si", 0.2373, 0.5468, 0.7518], ["O", 0.4963, 0.0607, 0.9629], ["O", 0.5413, 0.0557, 0.6377], ["Si", 0.9619, 0.8496, 0.9024], ["N", 0.0377, 0.0489, 0.7609], ["O", 0.3062, 0.5962, 0.7198], ["N", 0.8179, 0.8069, 0.6909], ["N", 0.2435, 0.7375, 0.8665], ["Si", 0.4826, 0.6081, 0.656], ["O", 0.1543, 0.5383, 0.8208], ["O", 0.853, 0.0434, 0.7236], ["O", 0.362, 0.6118, 0.922], ["N", 0.9145, 0.6151, 0.9593], ["O", 0.3146, 0.0749, 0.7534], ["Si", 0.4078, 0.1844, 0.7784], ["Si", 0.4843, 0.1753, 0.8437], ["Si", 0.0556, 0.4204, 0.7966], ["O", 0.8629, 0.2593, 0.8612], ["Si", 0.7886, 0.6832, 0.6674], ["Si", 0.2117, 0.5752, 0.8533], ["O", 0.0075, 0.5484, 0.6336], ["Si", 0.6662, 0.7647, 0.8791], ["O", 0.4138, 0.8871, 0.9197], ["N", 0.2858, 0.166, 0.9582], ["O", 0.3146, 0.8302, 0.815], ["Si", 0.2838, 0.8742, 0.8454], ["Si", 0.694, 0.7558, 0.7177], ["Si", 0.1227, 0.662, 0.8931], ["Mg", 0.5867, 0.9468, 0.8419], ["O", 0.9686, 0.4214, 0.958], ["O", 0.5569, 0.2773, 0.763], ["O", 0.9027, 0.765, 0.8229], ["O", 0.898, 0.3705, 0.8093], ["N", 0.6848, 0.1261, 0.7463], ["Si", 0.3959, 0.3038, 0.67], ["O", 0.2883, 0.2323, 0.7855], ["Si", 0.0008, 0.2914, 0.9486]]}, "definitions": "The barrier for holes is the channel's valence edge less the insulator's, and that for electrons is the insulator's conduction edge less the channel's. By our own rule, the glass's valence edge passes over one filled level for every 20 anions, which in oxides usually puts it 0.2 to 0.7 eV under the highest, and with nitrogen can put it further. Its conduction edge passes over up to as many empty levels that are spread over fewer than ten atoms.", "run_times": ["r²SCAN and HSE06 on the channel's crystal (4 atoms): 11 s on 16 vCPUs (Intel Xeon).", "melt, quench and vibrations of the glass with PET-MAD, 6 runs (127 atoms): 2,541 to 2,855 s each on 4 vCPUs (AMD EPYC).", "r²SCAN relaxation of the glass in the DFT code, 6 runs (127 atoms): 111 to 355 s each on 16 vCPUs (AMD EPYC, Intel Xeon).", "levels of the glass in the DFT code, once with HSE06 and twice with dielectric-dependent PBE0, 6 runs (127 atoms): 191 to 591 s each on 16 vCPUs (AMD EPYC, Intel Xeon).", "melt and quench of the insulator on the channel with PET-MAD, 10 runs (306 atoms): 880 to 1,679 s each on 16 vCPUs (AMD EPYC, Intel Xeon).", "r²SCAN relaxation of the stack in the DFT code, 10 runs (396 atoms): 346 to 1,397 s each on 16 vCPUs (AMD EPYC, Intel Xeon)."]}